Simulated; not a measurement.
{"fragment": "C", "formula": "C", "covered_by": "O*, 6 in the cell, or 6.6 a nm²", "face": "CoAl(110)", "about": "Part of a network of reactions for the thermal atomic layer deposition of CoAl on itself. The slab was cut from the crystal at rev-vdW-DF2's lattice (a = 2.839 Å), and is 6.2 Å thick, with its lowest 50% of atoms held and Al and Co outermost. It's the face that NiAl and RhAl have lowest in rev-vdW-DF2, and its surface energy is 5% above that of CoAl's own lowest, (210), at the middle of the film's range of chemical potentials. In rev-vdW-DF2's tests of this slab with Cl, CO and an adatom, a finer k-mesh than the energies' moved an energy of adsorption by up to 0.02 eV (0.8%), a wider cell (where the site was the same) by 0.006 eV (0.3%), and more held layers by 0.04 eV (1.9%), where the percentages are of those energies' mean size. The clean slab has no moment in rev-vdW-DF2, but r²SCAN+rVV10 has a magnetic state that is 41 meV an atom lower, which isn't used.", "method": "Plane-wave PAW DFT in our DFT code. rev-vdW-DF2 made the structures and vibrations, from starts that learned potentials proposed, and r²SCAN+rVV10, optB88-vdW and RPBE are single points on those structures. optB88-vdW is close kin to rev-vdW-DF2, so their agreement shows little. RPBE has no dispersion, so it binds large fragments too weakly, to the slab and to each other. A star marks what is adsorbed. Energies are electronic, with no zero-point energy unless they say so. PET-MAD ran with D3 dispersion. The slab is Al32Co32, with its lowest 32 atoms held, in a cell of 0.91 nm² by 20 Å, with a dipole correction. Its k-mesh is 2×2 shifted for structures and 3×3 shifted for energies, which are extrapolated from a Gaussian smearing of 0.2 eV. Each energy had a search for lower electronic states. rev-vdW-DF2's also tested for a magnet, and the other methods have spin only where it found one. In a bond or a structure the slab's atoms are marked (s) and the layer's (l), and z is from the slab's highest atom under the layer alone. Atoms count as bonded within 1.22 times the sum of their covalent radii plus 0.1 Å, and hollows of different stacking aren't told apart. Wavenumbers are with the slab held still, so by the reduced mass the stretch of a bond to one of its atoms is too low, by up to about half where that atom is much the lighter. The layer is held still too, so the stretch of a heavy atom's bond to one of its light atoms can be several times too low. The layer's copies are spectators, and whatever the equation names is added to them. Every structure has that same count, which stay whole on the slab but are arranged anew, and its energy is taken against the layer alone, as its own search arranged it, which needn't be the lowest way. What is added can squeeze the spectators into the rest of a small cell, which can cost more than on a wide face at this coverage. Only a metal atom that is added, bare or in a complex, may bond to spectators, and not if one of its ligands is their like. Any other bond to one counts as another species, and so as another step. Whether such a layer would form, or last at a process's temperature, isn't tested here.", "the_layer_alone_in_rev-vdW-DF2": {"copies_by_their_bonds": {"O to 2 Al and 1 Co": 6}}, "known_errors": ["Against 9 binding energies of H, O and small molecules on Ru, Rh and Ir, derived from measurements, the mean absolute error was 0.33 eV (29% of the mean size) in rev-vdW-DF2, 0.49 (43%) in r²SCAN+rVV10, 0.33 (29%) in optB88-vdW and 0.29 (25%) in RPBE. In rev-vdW-DF2, all of them were too strong. RPBE's error is mostly that of NH₃ and two alkanes, which it binds too weakly or not at all. In rev-vdW-DF2, 7 differences between them of over 0.2 eV (0.61 on average) were 25% off, and 100% had the right sign. So rev-vdW-DF2 missed our pass mark (0.2 eV and 25%, with differences under 50% off and 85% right in sign). Trends between faces are barely tested. No measured case had a halogen, a precursor or a large ligand, or was on Mo or a compound.", "That check is of clean faces. Among spectators only two values were checked, water's binding among O on Ru and CO's barrier to burning among O on Rh (with 0.44 of a layer, against the measured 0.5), and the mean absolute error was 0.18 eV (20% of the mean size) in rev-vdW-DF2, 0.33 (37%) in r²SCAN+rVV10, 0.18 (21%) in optB88-vdW and 0.27 (30%) in RPBE. These are too few for a pass.", "A lower arrangement may exist. A fragment that is no step's reactant has seldom had such a start.", "Of 161 random states and tops on covered faces, a search twice as long from another seed found one lower by over 0.1 eV for 29 (18%), by 1.12 eV at most, and only a higher one for 25. It found one for 1 of the 2 that had none.", "In 14 random cases with no spin in the narrower cells, VASP's r²SCAN+rVV10 gave the saddles' heights over their two ends within 0.008 eV of this program's on average (1.0% of their mean size), and 0.04 eV at worst."], "search": "The learned potential PET-MAD relaxed 72 starts, and then 32 changes to the lowest. One more had DFT's state on the clean face, held while the spectators settled. Some were set aside, as a spectator rose out of contact with the slab (4 starts). Another learned potential relaxed the lowest again. DFT relaxed 5 of the proposed structures.", "reaction": "CH4(g) → C* + 2 H2(g)", "its_energy_eV": {"covered": {"rev-vdW-DF2": 1.41, "r²SCAN+rVV10": 1.46, "optB88-vdW": 1.44, "RPBE": 1.78, "range": "0.37 eV, 24% of their mean size (0.05 eV without RPBE)", "signs": "agree"}, "clean": {"rev-vdW-DF2": 1.47, "r²SCAN+rVV10": 1.5, "optB88-vdW": 1.51, "RPBE": 1.95}}, "rise_from_the_clean_face_eV": {"rev-vdW-DF2": -0.07, "r²SCAN+rVV10": -0.04, "optB88-vdW": -0.07, "RPBE": -0.17, "range": "0.13 eV, of values near zero (0.03 eV without RPBE)", "signs": "agree"}, "in_rev-vdW-DF2": {"bonded": "C to 2 Al and 2 Co", "bonded_on_the_clean_face": "C to 3 Al and 2 Co", "bonds_to_the_slab_Å": {"C1–Co(s)": [1.74, 1.74], "C1–Al(s)": [2.1, 2.11]}, "bader_charge_e": -1.31, "work_function_eV": {"the_layer_alone": 5.72, "with_it": 5.76}, "moment_of_the_cell_μB": {"the_layer_alone": 0.0, "with_it": 0.54}, "wavenumbers_cm-1": "481 589 671", "sum_of_the_atoms_moments_without_their_signs_μB": {"about": "Some moments are opposed, so a change in the cell's moment may be one of their order.", "the_layer_alone": 4.4, "with_it": 4.2}, "to_the_nearest_spectators_Å": ["C1–O(l) 3.22", "C1–O(l) 3.22", "C1–O(l) 4.42"], "structure_Å": "C1 0.00 0.00 0.46; Al(s) -1.60 1.13 -0.32; Al(s) 1.69 -1.20 0.13; Co(s) 0.87 1.12 -0.56; Co(s) -0.76 -1.19 -0.56; O(l) 1.50 -2.83 0.77; O(l) 3.17 -0.47 0.77; O(l) 1.33 4.21 0.69"}, "notes_on_the_results": {"doubts": ["C* has a moment, but r²SCAN+rVV10 would make the whole slab a magnet. So that method ran without spin, and its energy includes rev-vdW-DF2's change with spin, of -0.03 eV.", "The layer alone has a moment, but r²SCAN+rVV10 would make the whole slab a magnet. So that method ran without spin, and its energy includes rev-vdW-DF2's change with spin, of -0.03 eV."]}, "run_times": ["a search for a fragment's layers with the learned potential PET-MAD (80 atoms): 2,320 s on 16 vCPUs (AMD EPYC).", "anneals by molecular dynamics, and relaxations with a learned potential, and not DFT (70 atoms): 84 s on one shared H100.", "relaxations with a learned potential, and not DFT, 2 runs (70 to 71 atoms): 1 to 2 s each on one shared H100.", "rev-vdW-DF2 relaxation of a slab in our DFT code, 10 runs (70 to 71 atoms): 25 to 114 s each on 16 vCPUs (AMD EPYC, Intel Xeon).", "rev-vdW-DF2 single point on a slab in our DFT code, with a search for lower electronic states, 7 runs (70 to 71 atoms): 16 to 1,250 s each on 16 vCPUs (AMD EPYC, Intel Xeon).", "a search for a fragment's poses with the learned potential PET-MAD (65 atoms): 69 s on 16 vCPUs (AMD EPYC).", "a search for a fragment's poses among spectators with the learned potential PET-MAD (71 atoms): 241 s on 16 vCPUs (AMD EPYC).", "a search for spectators' places around a held fragment with the learned potential PET-MAD (71 atoms): 64 s on 16 vCPUs (AMD EPYC).", "r²SCAN+rVV10 single point on a slab in our DFT code, with a search for lower electronic states, 2 runs (70 to 71 atoms): 53 to 75 s each on 16 vCPUs (AMD EPYC).", "optB88-vdW single point on a slab in our DFT code, with a search for lower electronic states, 2 runs (70 to 71 atoms): 354 to 415 s each on 16 vCPUs (Intel Xeon).", "RPBE single point on a slab in our DFT code, with a search for lower electronic states, 2 runs (70 to 71 atoms): 302 to 777 s each on 16 vCPUs (Intel Xeon).", "rev-vdW-DF2 force constants of an adsorbate by finite differences in our DFT code (71 atoms): 130 s on 16 vCPUs (Intel Xeon)."]}